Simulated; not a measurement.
{"formula": "BaCaSn3", "space_group": "Cmce", "property": "surface energy and work function", "of": {"face": "(1 1 0)", "termination": "Sn, with Sn at 0.23 Å and 2 Sn at 0.47 Å beneath it as cut"}, "method": {"name": "r²SCAN on a slab", "program": "dft"}, "notes": ["The cut parts a slightly buckled plane of atoms, and a face that ends in the whole plane can have very different values.", "The cut breaks 9.9 Ba–Sn (3.56 to 3.97 Å), 8.6 Ca–Sn (3.18 to 3.63 Å), 4.3 Sn–Sn (2.90 to 3.24 Å) and 1.2 Ba–Ca (4.19 Å) bonds per nm², for the two new faces together.", "The slab is bare and stoichiometric. A learned potential (PET-OMat) chose its cut and starting positions, from which r²SCAN relaxed it.", "The values leave out spin–orbit coupling."], "caution": "Some of these results are doubtful; see the notes after them.", "values": {"surface_energy_J_per_m2": null, "work_function_eV": null}, "structure": {"cell": {"a": 16.049, "b": 9.536, "c": 17.355}, "sites": [["Ba", "8d", 0.2181, 0, 0], ["Ba", "8f", 0, 0.1775, 0.4143], ["Ca", "16g", 0.1342, 0.0093, 0.2288], ["Sn", "8f", 0, 0.0675, 0.0857], ["Sn", "8f", 0, 0.2204, 0.7181], ["Sn", "16g", 0.1186, 0.1876, 0.5929], ["Sn", "16g", 0.2246, 0.236, 0.3353]], "relaxed_in": "r²SCAN", "starting_structure": "a measured one from the Crystallography Open Database", "slab": {"atoms": 80, "thickness_A": 16.4, "surface_cell": {"a": 9.33, "b": 17.36, "gamma": 90.0}}}, "ground_state": {"method": "r²SCAN", "program": "dft", "energy_above_hull_meV_per_atom": 12, "magnetic_order": "none"}, "notes_on_the_results": {"notes": ["More than 3.5 Å below the face, neighbouring atoms move 0.5 Å against each other as the slab relaxes, so it may no longer be a piece of this crystal. So its figures are unreliable, and none is given as a value.", "The remaining notes are on the crystal's structure and ground state.", "The ground state's bands, in r²SCAN, touch or overlap only slightly, and that functional can close a real gap."], "on_the_method": {"known_error": "None applies, since it gives no value."}}, "run_times": {"this_property": ["The learned potential PET-OMat, first guess at the structure, which DFT may not use (40 atoms): 12 s on 4 vCPUs (AMD EPYC).", "The learned potential PET-OMat, screening and relaxations of candidate slabs, 4 runs: from 1.9 min (at most 112 atoms, 1 face) to 6.9 min (at most 112 atoms, 7 faces) on 16 vCPUs, summing to 16 min.", "r²SCAN relaxation in a fixed cell, 6 runs (cell with vacuum): from 56 s (40 atoms, 16 k-points, 5 steps) to 8.6 min (80 atoms, 12 k-points, 9 steps) on 16 vCPUs (AMD EPYC), summing to 25 min.", "r²SCAN single point, 9 runs: from 56 s (40 atoms, 144 k-points) to 5.7 min (80 atoms, 24 k-points, cell with vacuum) on 16 vCPUs (AMD EPYC), summing to 28 min.", "Together these used 18 vCPU-hours.", "These runs were for 6 cuts of its faces together."]}}